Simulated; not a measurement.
{"formula": "C14H12BBrN2O2", "space_group": "C2/m", "property": "band gap", "method": {"name": "HSE06, without phonons or spin–orbit coupling, but for the values that name the coupling", "program": "dft", "known_error": ""}, "notes": ["HSE06's band edges were sought on its k-mesh, at points where the ground state's bands lie at or near their edges, and where its own levels pointed to a narrower gap. So a place that symmetry doesn't fix is usually taken from those bands, and is only rough.", "Coordinates of k are in the reciprocal axes of the conventional cell."], "caution": "The crystal's structure or ground state is in some doubt; see the notes after the results.", "structure": {"cell": {"a": 11.872, "b": 11.597, "c": 9.624, "beta": 97.75}, "sites": [["C", "4i", 0.0744, 0, 0.2242], ["C", "4i", 0.1228, 0, 0.0968], ["C", "4i", 0.2908, 0, 0.5711], ["C", "4i", 0.3742, 0, 0.3142], ["C", "8j", 0.0514, 0.1075, 0.2828], ["C", "8j", 0.0768, 0.2066, 0.2163], ["C", "8j", 0.1243, 0.1977, 0.0905], ["C", "8j", 0.1463, 0.3952, 0.6243], ["C", "8j", 0.1878, 0.3969, 0.4959], ["H", "8j", 0.0133, 0.1099, 0.3791], ["H", "8j", 0.0616, 0.2912, 0.2571], ["H", "8j", 0.1332, 0.3143, 0.6763], ["H", "8j", 0.1438, 0.2756, 0.0357], ["H", "8j", 0.195, 0.0986, 0.8665], ["H", "8j", 0.2045, 0.316, 0.4461], ["B", "4i", 0.2434, 0, 0.716], ["O", "8j", 0.2231, 0.104, 0.7739], ["N", "8j", 0.1464, 0.099, 0.0319], ["Br", "4i", 0.4313, 0, 0.1383]], "relaxed_in": "r²SCAN+rVV10", "starting_structure": "a measured one from the Crystallography Open Database"}, "values": {"band_gap_eV": 3.65, "gap_type": "direct", "valence_top_at": "near k = (0, 0.6, 0.5)", "conduction_bottom_at": "near k = (0, 0.6, 0.5)", "least_direct_gap_eV": 3.65, "band_gap_with_spin_orbit_eV": 3.64}, "ground_state": {"method": "r²SCAN+rVV10", "program": "dft", "energy_above_hull_meV_per_atom": 248, "band_gap_eV": 2.87, "magnetic_order": "none"}, "notes_on_the_results": {"notes": ["The valence bands are as high at the zone-boundary point k = (1, 0, −0.5), to within 0.01 eV.", "The conduction bands are as low at the zone-boundary point k = (0.5, 0.5, −0.5), to within 0.01 eV.", "The gap with spin–orbit coupling is HSE06's, less the 0.01 eV that the coupling takes from the gap in r²SCAN on this structure.", "The remaining notes are on the crystal's structure and ground state.", "Its volume ends 8% smaller and its cell's a ends 6% shorter than in the measured structure from which it began. The calculation leaves out thermal and zero-point expansion."]}, "run_times": {"this_property": ["HSE06 single point with band energies (64 atoms, 18 k-points, bands at 5 k-points): 43 s on 32 vCPUs (Intel Xeon).", "r²SCAN single point, 2 runs (64 atoms): 5 s (18 k-points) and 8 s (75 k-points) on 16 vCPUs (AMD EPYC).", "r²SCAN single point with band energies, 2 runs (64 atoms, 18 k-points): 11 s (bands at 61 k-points) and 11 s (bands at 37 k-points) on 16 vCPUs (AMD EPYC).", "r²SCAN+SOC single point with band energies (64 atoms, 18 k-points, with a search for the band edges over many further k-points): 15 s on 16 vCPUs (AMD EPYC).", "Together these used 36 vCPU-minutes.", "Of these, the runs added for a study of the band edges with spin–orbit coupling (methods run: r²SCAN, r²SCAN+SOC) used 13 vCPU-minutes.", "A calculation may also rest on runs that weren't added for it."]}}